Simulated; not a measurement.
{"formula": "Sc3HfAl4", "space_group": "Pmma", "property": "electric field gradients and quadrupole couplings", "method": {"name": "r²SCAN", "program": "dft", "known_error": "These runs use the DFT code's usual PAW data, as the ground state did."}, "notes": ["The gradients are for atoms at rest. Vzz is the tensor's principal value of largest size. A coupling is the size of eQVzz/h, for the isotope's tabulated quadrupole moment Q (Stone, IAEA, INDC(NDS)-0833, 2021). A site's number counts its element's sites in the structure's order.", "Spin–orbit coupling is left out, which can move the gradients at and beside Hf. In our tests it moved some heavy elements' by next to nothing, and Bi's in Bi₂Se₃ by over half.", "The gradients are those of the magnetic state, whose order, uneven filling of the orbitals or slight distortion can give a site a gradient or an asymmetry that the structure's symmetry forbids. Where it makes a site's atoms differ, the largest is given. An NQR line leaves out the hyperfine field of that order, which would split it."], "caution": "Some of these results are doubtful; see the notes after them.", "values": {"sites": {"Sc1": {"Vzz_1e21_V_per_m2": -2.47, "asymmetry": 0.33, "isotope": "45Sc", "quadrupole_coupling_size_MHz": 13.1, "highest_NQR_line_MHz": 2.78}, "Sc2": {"Vzz_1e21_V_per_m2": -0.98, "asymmetry": 0.01, "isotope": "45Sc", "quadrupole_coupling_size_MHz": 5.19, "highest_NQR_line_MHz": 1.11}, "Sc3": {"Vzz_1e21_V_per_m2": -0.68, "asymmetry": 0.31, "isotope": "45Sc", "quadrupole_coupling_size_MHz": 3.63, "highest_NQR_line_MHz": 0.77}, "Hf": {"Vzz_1e21_V_per_m2": 5.98, "asymmetry": 0.31, "isotope": "177Hf", "quadrupole_coupling_size_MHz": 487, "highest_NQR_line_MHz": 103}, "Al1": {"Vzz_1e21_V_per_m2": -2.56, "asymmetry": 0.32, "Vzz_axis": "at 50° to its shortest bond (to Sc)", "isotope": "27Al", "quadrupole_coupling_size_MHz": 9.06, "highest_NQR_line_MHz": 2.67}, "Al2": {"Vzz_1e21_V_per_m2": 1.26, "asymmetry": 0.39, "Vzz_axis": "towards a neighbouring Al", "isotope": "27Al", "quadrupole_coupling_size_MHz": 4.48, "highest_NQR_line_MHz": 1.3}}}, "structure": {"cell": {"a": 9.72, "b": 6.155, "c": 5.098}, "sites": [["Sc", "2a", 0, 0, 0], ["Sc", "2e", 0.25, 0, 0.3674], ["Sc", "2f", 0.25, 0.5, 0.3625], ["Hf", "2b", 0, 0.5, 0], ["Al", "4h", 0, 0.2542, 0.5], ["Al", "4k", 0.25, 0.2544, 0.8528]], "relaxed_in": "r²SCAN", "starting_structure": "a calculated one from the Alexandria database"}, "ground_state": {"method": "r²SCAN", "program": "dft", "energy_above_hull_meV_per_atom": 49, "magnetic_order": "antiferromagnetic", "kind_of_order_is_decided_in_this_method": false}, "notes_on_the_results": {"notes": ["By Löwdin's projections in the DFT code, Al1's p orbital along the axis of Vzz holds 0.97 electrons, and the two across it 0.75 each on average; Al2's p orbital along the axis of Vzz holds 0.77 electrons, and the two across it 0.86 each on average. These counts move charge from anions to cations, so they compare only between sites with like neighbours, and to about 0.03 electron. In our tests such counts followed large changes of a gradient, but not always those of about 10%.", "At Sc1, Sc2, Sc3 and Hf, a coarser mesh of k-points may change the gradient by up to a quarter, or by 0.04 × 10²¹ V/m² where it is small.", "The remaining notes are on the crystal's structure and ground state.", "The magnetic order is undecided, since the lowest states are too close to rank with confidence. DFT often gives a metal weak moments that the real one lacks, so this one's may not be real."]}, "run_times": {"this_property": ["r²SCAN single point with electric field gradients (32 atoms, 168 k-points, spin-polarised): 3.4 min on 16 vCPUs (Intel Xeon).", "r²SCAN single point with electric field gradients on a coarser k-mesh as a check (32 atoms, 90 k-points, spin-polarised): 66 s on 16 vCPUs (Intel Xeon).", "r²SCAN single point (32 atoms, 160 k-points, spin-polarised): 1.9 min on 32 vCPUs (AMD EPYC).", "Together these used 2.2 vCPU-hours."]}}